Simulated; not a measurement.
{"formula": "Ra3SrPo4", "space_group": "Cmmm", "property": "refractive index and optical absorption", "method": {"name": "r²SCAN+rVV10 by independent particles, moved to HSE06's gap, without excitons, local fields, phonons or spin–orbit coupling", "program": "dft", "known_error": "In our tests on 54 crystals with direct gaps over 1.2 eV, it missed the refractive index measured below the gap by 3% on average, while Abbe numbers were about a quarter too high, and absorption near the edge was often only half the measured."}, "notes": ["If p, d or f levels of Po form a band edge, spin–orbit coupling mixes them, which can brighten a weak or forbidden transition, though not one that parity forbids.", "The onsets share the error of HSE06's gap. We have no test against measurement on compounds of Po or At, and in our tests on 56 of Tl, Pb or Bi, HSE06 without spin–orbit coupling missed the measured gap by 0.5 eV on average, and was usually too wide.", "The remaining notes are on the crystal's structure and ground state.", "Nearly all the compounds of Po and Ra from which the hull is built are copies of like elements' compounds, so a missing competing phase is likelier than usual.", "Without spin–orbit coupling, the gap in r²SCAN+rVV10 of a compound of Pb, Bi or Po can be far wider than the real one, as it is in PbTe and Bi₂Te₃.", "With spin–orbit coupling a gap in r²SCAN+rVV10 is usually too narrow, so it needn't be nearer the real one than the gap without."], "caution": "Some of these results are doubtful; see the notes after them.", "structure": {"cell": {"a": 10.217, "b": 14.443, "c": 5.106}, "sites": [["Ra", "2a", 0, 0, 0], ["Ra", "4f", 0.25, 0.25, 0.5], ["Sr", "2b", 0.5, 0, 0], ["Po", "4h", 0.2629, 0, 0.5], ["Po", "4i", 0, 0.2568, 0]], "relaxed_in": "r²SCAN+rVV10", "starting_structure": "a guess, made by putting other elements into another crystal's structure, with its cell estimated from like compounds, by learned potentials and a fit to DFT's volumes"}, "values": {"refractive_index_at_long_wavelengths": 2.47, "electronic_permittivity": 6.09, "refractive_index_at_589_nm": 2.79, "refractive_index_at_589_nm_by_polarisation": {"along a": 2.79, "along b": 2.79, "along c": 2.78}, "birefringence_at_long_wavelengths": 0.004, "birefringence_at_589_nm": 0.01, "abbe_number": null, "onset_of_direct_absorption_at_1_per_μm_eV": 2.33, "onset_above_band_gap_eV": 0.16, "onset_of_direct_absorption_at_10_per_μm_eV": 2.7, "direct_absorption_at_589_nm_per_μm": 0, "efficiency_of_an_ideal_solar_cell_0.5_μm_thick_by_direct_absorption_percent": 14.8}, "ground_state": {"method": "r²SCAN+rVV10", "program": "dft", "energy_above_hull_meV_per_atom": 19, "magnetic_order": "none"}, "notes_on_the_results": {"notes": ["Every transition is moved up by 0.23 eV, which makes the least direct gap 2.17 eV, as in HSE06. That is also its band gap.", "The transition across r²SCAN+rVV10's least direct gap, at Γ, is weak: its Kane energy 2|p|²/m is 0.25 eV, as a mean over polarisations (0.01 along a, 0.13 along b and 0.60 along c). That is summed over the 3 transitions within about 0.03 eV of the lowest. The first transition at that point whose mean Kane energy is 1 eV or more lies 0.12 eV higher.", "Up to 9 eV, the mean ε₂, smoothed by 0.1 eV, has a peak of 9.0 at 5.1 eV.", "The mean index rises by 0.4401 from 656 to 486 nm, for an Abbe number of 4.1, which doesn't count, since the crystal absorbs at or near those wavelengths.", "Sunlight (AM1.5G) offers 11.1 mA/cm² above the band gap of 2.17 eV, of which a film 500 nm thick on a mirror, with no reflection at its front, absorbs 8.6. With only the radiative loss of a perfect absorber with that gap, a film's efficiency would be 14.8%.", "Spin–orbit coupling, which is left out, narrows the least direct gap by 0.81 eV, and may move the onsets by as much. The absorption at 589 nm could then be much stronger. A solar cell's efficiency could be far from this one."]}, "run_times": {"this_property": ["HSE06 single point with band energies (8 atoms, 45 k-points, bands at 2 k-points): 15 s on 32 vCPUs (AMD EPYC).", "r²SCAN+rVV10 single point with independent-particle optics, 2 runs (8 atoms, 54 k-points): 22 s (1 k-point for the optics, 40 empty bands) and 4.9 min (82 empty bands, k·p interpolation between the k-points) on 4 vCPUs (AMD EPYC).", "Together these used 29 vCPU-minutes."]}}